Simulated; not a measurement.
{"series": "Permittivity and gap: perovskite SrTiO₃ with n times 1 Ba for Sr, with its cations in a quasi-random order, as a (001) film clamped to the lattice of SrVO₃", "what_changes": "the share", "about": "These values are gathered from the members' own records, and the series may have further members that aren't given here. A pair of members is compared in the methods that have both. The methods disagree on it if two put it in opposite orders, each by more than any stated margin, and it's otherwise too close to tell if one is within that margin. Signs are counted likewise. A percentage is null where the mean size is within the margin. Agreement between methods doesn't show that they're right.", "quantities": [{"quantity": "1000 over the static permittivity normal to the film", "methods_and_checks": [{"for": ["n = 0"], "about": "DFT in VASP at 0 K, in small ordered cells, from structures that the learned potential PET-MAD proposed. Each functional has its own relaxations. A ferroelectric cell's permittivity is that of one frozen domain. So a dopant or strain that makes it more polar can lower it here, and yet raise it at room temperature, by bringing the Curie point nearer. No such permittivity has a check against measurements. Of the checks against measurements that bear on such cells, r²SCAN+rVV10 passed 2 and missed 3, as the members' records say. Undoped SrTiO₃ is slightly ferroelectric here in r²SCAN+rVV10 and PBEsol, but not in the LDA, so a change that undoes this can raise its permittivity. The real crystal isn't polar even when cold, because of its ions' quantum motion, which is left out here."}, {"for": ["n = 1 in 4 formula units, Sr₃BaTi₄O₁₂", "n = 4 in 8 formula units, Sr₄Ba₄Ti₈O₂₄"], "about": "DFT in VASP at 0 K, in small ordered cells, from structures that the learned potential PET-MAD proposed. Each functional has its own relaxations. A ferroelectric cell's permittivity is that of one frozen domain. So a dopant or strain that makes it more polar can lower it here, and yet raise it at room temperature, by bringing the Curie point nearer. No such permittivity has a check against measurements. Of the checks against measurements that bear on such cells, r²SCAN+rVV10 passed 2 and missed 4, as the members' records say. It missed the check of changes with doping and alloying. A doped cell is one arrangement in one shape of cell, either of which can decide the sign of a change. Undoped SrTiO₃ is slightly ferroelectric here in r²SCAN+rVV10 and PBEsol, but not in the LDA, so a change that undoes this can raise its permittivity. The real crystal isn't polar even when cold, because of its ions' quantum motion, which is left out here."}], "members": [{"member": "n = 0", "note": "By formal charges, its ions' shifts give a polarisation in µC/cm² of 15.8 in r²SCAN+rVV10, 16.8 in PBEsol and 11.5 in the LDA. Its own record lists a doubt.", "r²SCAN+rVV10": 17.9, "PBEsol": 19.4, "LDA": 10.9}, {"member": "n = 1 in 4 formula units, Sr₃BaTi₄O₁₂", "note": "By formal charges, its ions' shifts give a polarisation in µC/cm² of 25.7 in r²SCAN+rVV10, 25.9 in PBEsol and 20.5 in the LDA. Its own record lists a doubt.", "r²SCAN+rVV10": 26.3, "PBEsol": 25.7, "LDA": 22.9}, {"member": "n = 4 in 8 formula units, Sr₄Ba₄Ti₈O₂₄", "note": "As the cell repeats, its added Ba atoms form an endless network of sites under 4 Å apart. By formal charges, its ions' shifts give a polarisation in µC/cm² of 37.9 in r²SCAN+rVV10, 41.5 in PBEsol and 35.2 in the LDA. Its own record lists a doubt.", "r²SCAN+rVV10": 48.0, "PBEsol": 47.7, "LDA": 39.9}], "agreement": {"margin": 0.5, "all methods": {"on_each_member's_sign": {"agree": 3, "disagree": 0}, "on_each_pair's_order": {"agree": 3, "disagree": 0}}, "PBEsol against r²SCAN+rVV10": {"on_each_member's_sign": {"agree": 3, "disagree": 0}, "on_each_pair's_order": {"agree": 3, "disagree": 0}, "mean_difference": 0.2, "mean_absolute_difference_as_percent_of_the_mean_size": 2.6, "mean_absolute_difference_in_changes_between_members_as_percent_of_their_mean_size": 7.0}, "LDA against r²SCAN+rVV10": {"on_each_member's_sign": {"agree": 3, "disagree": 0}, "on_each_pair's_order": {"agree": 3, "disagree": 0}, "mean_difference": -6.17, "mean_absolute_difference_as_percent_of_the_mean_size": 20.1, "mean_absolute_difference_in_changes_between_members_as_percent_of_their_mean_size": 15.6}}}, {"quantity": "1000 over the mean static permittivity", "methods_and_checks": [{"for": ["n = 0"], "about": "DFT in VASP at 0 K, in small ordered cells, from structures that the learned potential PET-MAD proposed. Each functional has its own relaxations. A ferroelectric cell's permittivity is that of one frozen domain. So a dopant or strain that makes it more polar can lower it here, and yet raise it at room temperature, by bringing the Curie point nearer. No such permittivity has a check against measurements. Of the checks against measurements that bear on such cells, r²SCAN+rVV10 passed 2 and missed 3, as the members' records say. Undoped SrTiO₃ is slightly ferroelectric here in r²SCAN+rVV10 and PBEsol, but not in the LDA, so a change that undoes this can raise its permittivity. The real crystal isn't polar even when cold, because of its ions' quantum motion, which is left out here."}, {"for": ["n = 1 in 4 formula units, Sr₃BaTi₄O₁₂", "n = 4 in 8 formula units, Sr₄Ba₄Ti₈O₂₄"], "about": "DFT in VASP at 0 K, in small ordered cells, from structures that the learned potential PET-MAD proposed. Each functional has its own relaxations. A ferroelectric cell's permittivity is that of one frozen domain. So a dopant or strain that makes it more polar can lower it here, and yet raise it at room temperature, by bringing the Curie point nearer. No such permittivity has a check against measurements. Of the checks against measurements that bear on such cells, r²SCAN+rVV10 passed 2 and missed 4, as the members' records say. It missed the check of changes with doping and alloying. A doped cell is one arrangement in one shape of cell, either of which can decide the sign of a change. Undoped SrTiO₃ is slightly ferroelectric here in r²SCAN+rVV10 and PBEsol, but not in the LDA, so a change that undoes this can raise its permittivity. The real crystal isn't polar even when cold, because of its ions' quantum motion, which is left out here."}], "members": [{"member": "n = 0", "note": "By formal charges, its ions' shifts give a polarisation in µC/cm² of 15.8 in r²SCAN+rVV10, 16.8 in PBEsol and 11.5 in the LDA. Its own record lists a doubt.", "r²SCAN+rVV10": 11.5, "PBEsol": 10.3, "LDA": 10.5}, {"member": "n = 1 in 4 formula units, Sr₃BaTi₄O₁₂", "note": "By formal charges, its ions' shifts give a polarisation in µC/cm² of 25.7 in r²SCAN+rVV10, 25.9 in PBEsol and 20.5 in the LDA. Its own record lists a doubt.", "r²SCAN+rVV10": 15.7, "PBEsol": 13.6, "LDA": 15.2}, {"member": "n = 4 in 8 formula units, Sr₄Ba₄Ti₈O₂₄", "note": "As the cell repeats, its added Ba atoms form an endless network of sites under 4 Å apart. By formal charges, its ions' shifts give a polarisation in µC/cm² of 37.9 in r²SCAN+rVV10, 41.5 in PBEsol and 35.2 in the LDA. Its own record lists a doubt.", "r²SCAN+rVV10": 23.7, "PBEsol": 23.3, "LDA": 23.3}], "agreement": {"margin": 0.4, "all methods": {"on_each_member's_sign": {"agree": 3, "disagree": 0}, "on_each_pair's_order": {"agree": 3, "disagree": 0}}, "PBEsol against r²SCAN+rVV10": {"on_each_member's_sign": {"agree": 3, "disagree": 0}, "on_each_pair's_order": {"agree": 3, "disagree": 0}, "mean_difference": -1.23, "mean_absolute_difference_as_percent_of_the_mean_size": 7.3, "mean_absolute_difference_in_changes_between_members_as_percent_of_their_mean_size": 13.9}, "LDA against r²SCAN+rVV10": {"on_each_member's_sign": {"agree": 3, "disagree": 0}, "on_each_pair's_order": {"agree": 3, "disagree": 0}, "mean_difference": -0.633, "mean_absolute_difference_as_percent_of_the_mean_size": 3.7, "mean_absolute_difference_in_changes_between_members_as_percent_of_their_mean_size": 4.9}}}, {"quantity": "the permittivity between fields of ±1 MV/cm normal to the film", "methods_and_checks": [{"for": ["n = 0"], "about": "DFT in VASP at 0 K, in small ordered cells, from structures that the learned potential PET-MAD proposed. Each functional has its own relaxations. Of the checks against measurements that bear on such cells, r²SCAN+rVV10 passed none and missed 1, as the members' records say."}, {"for": ["n = 1 in 4 formula units, Sr₃BaTi₄O₁₂", "n = 4 in 8 formula units, Sr₄Ba₄Ti₈O₂₄"], "about": "DFT in VASP at 0 K, in small ordered cells, from structures that the learned potential PET-MAD proposed. Each functional has its own relaxations. Of the checks against measurements that bear on such cells, r²SCAN+rVV10 passed none and missed 1, as the members' records say. A doped cell is one arrangement in one shape of cell, either of which can decide the sign of a change."}], "members": [{"member": "n = 0", "note": "The field switches it in the LDA. Its own record lists a doubt.", "r²SCAN+rVV10": 61.6, "PBEsol": 54.8, "LDA": 271.0}, {"member": "n = 1 in 4 formula units, Sr₃BaTi₄O₁₂", "note": "Its own record lists a doubt.", "r²SCAN+rVV10": 38.4, "PBEsol": 39.4, "LDA": 44.8}, {"member": "n = 4 in 8 formula units, Sr₄Ba₄Ti₈O₂₄", "note": "As the cell repeats, its added Ba atoms form an endless network of sites under 4 Å apart. Its own record lists a doubt.", "r²SCAN+rVV10": 20.8, "PBEsol": 21.0, "LDA": 25.2}], "agreement": {"margin": 1.6, "all methods": {"on_each_member's_sign": {"agree": 3, "disagree": 0}, "on_each_pair's_order": {"agree": 3, "disagree": 0}}, "PBEsol against r²SCAN+rVV10": {"on_each_member's_sign": {"agree": 3, "disagree": 0}, "on_each_pair's_order": {"agree": 3, "disagree": 0}, "mean_difference": -1.87, "mean_absolute_difference_as_percent_of_the_mean_size": 6.6, "mean_absolute_difference_in_changes_between_members_as_percent_of_their_mean_size": 19.1}, "LDA against r²SCAN+rVV10": {"on_each_member's_sign": {"agree": 3, "disagree": 0}, "on_each_pair's_order": {"agree": 3, "disagree": 0}, "mean_difference": 73.4, "mean_absolute_difference_as_percent_of_the_mean_size": 182.3, "mean_absolute_difference_in_changes_between_members_as_percent_of_their_mean_size": 502.5}}}, {"quantity": "the gap, in eV", "methods_and_checks": [{"for": ["n = 0"], "about": "DFT in VASP at 0 K, in small ordered cells, from structures that the learned potential PET-MAD proposed. Each functional has its own relaxations, but for the hybrids and any G₀W₀, which are on the r²SCAN+rVV10 structures. Of the checks against measurements that bear on such cells, HSE06 passed 1 and missed none, as the members' records say."}, {"for": ["n = 1 in 4 formula units, Sr₃BaTi₄O₁₂", "n = 4 in 8 formula units, Sr₄Ba₄Ti₈O₂₄"], "about": "DFT in VASP at 0 K, in small ordered cells, from structures that the learned potential PET-MAD proposed. Each functional has its own relaxations, but for the hybrids and any G₀W₀, which are on the r²SCAN+rVV10 structures. Of the checks against measurements that bear on such cells, HSE06 passed 1 and missed none, as the members' records say. A doped cell is one arrangement in one shape of cell, either of which can decide the sign of a change."}], "members": [{"member": "n = 0", "note": "Its own record lists a doubt.", "r²SCAN+rVV10": 2.56, "PBEsol": 2.19, "LDA": 2.22, "HSE06": 3.71, "dielectric-dependent hybrid": 3.67}, {"member": "n = 1 in 4 formula units, Sr₃BaTi₄O₁₂", "note": "Its own record lists a doubt.", "r²SCAN+rVV10": 2.43, "PBEsol": 2.06, "LDA": 2.09, "HSE06": 3.57, "dielectric-dependent hybrid": 3.57}, {"member": "n = 4 in 8 formula units, Sr₄Ba₄Ti₈O₂₄", "note": "As the cell repeats, its added Ba atoms form an endless network of sites under 4 Å apart. Its own record lists a doubt.", "r²SCAN+rVV10": 2.36, "PBEsol": 1.95, "LDA": 1.93, "HSE06": 3.51, "dielectric-dependent hybrid": 3.55}], "agreement": {"margin": 0.02, "all methods": {"on_each_member's_sign": {"agree": 3, "disagree": 0}, "on_each_pair's_order": {"agree": 2, "disagree": 0, "too_close_to_tell": 1}}, "PBEsol against r²SCAN+rVV10": {"on_each_member's_sign": {"agree": 3, "disagree": 0}, "on_each_pair's_order": {"agree": 3, "disagree": 0}, "mean_difference": -0.383, "mean_absolute_difference_as_percent_of_the_mean_size": 15.6, "mean_absolute_difference_in_changes_between_members_as_percent_of_their_mean_size": 20.0}, "LDA against r²SCAN+rVV10": {"on_each_member's_sign": {"agree": 3, "disagree": 0}, "on_each_pair's_order": {"agree": 3, "disagree": 0}, "mean_difference": -0.37, "mean_absolute_difference_as_percent_of_the_mean_size": 15.1, "mean_absolute_difference_in_changes_between_members_as_percent_of_their_mean_size": 45.0}, "HSE06 against r²SCAN+rVV10": {"on_each_member's_sign": {"agree": 3, "disagree": 0}, "on_each_pair's_order": {"agree": 3, "disagree": 0}, "mean_difference": 1.15, "mean_absolute_difference_as_percent_of_the_mean_size": 46.8, "mean_absolute_difference_in_changes_between_members_as_percent_of_their_mean_size": 5.0}, "dielectric-dependent hybrid against r²SCAN+rVV10": {"on_each_member's_sign": {"agree": 3, "disagree": 0}, "on_each_pair's_order": {"agree": 2, "disagree": 0, "too_close_to_tell": 1}, "mean_difference": 1.15, "mean_absolute_difference_as_percent_of_the_mean_size": 46.8, "mean_absolute_difference_in_changes_between_members_as_percent_of_their_mean_size": 40.0}}}]}